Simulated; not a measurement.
{"formula": "Y6SiTe5", "space_group": "C2/m", "property": "electric field gradients and quadrupole couplings", "method": {"name": "r²SCAN+rVV10", "program": "dft", "known_error": "In our tests on 74 crystals, 83 quadrupole couplings of various elements lay typically 10% from the measured ones, and within 25% four times in five, though small ones can be far off."}, "notes": ["The gradients are for atoms at rest. Vzz is the tensor's principal value of largest size. A site's number counts its element's sites in the structure's order.", "Spin–orbit coupling is left out, which can move the gradients at and beside Te. In our tests it moved some heavy elements' by next to nothing, and Bi's in Bi₂Se₃ by over half."], "caution": "Some of these results are doubtful; see the notes after them.", "structure": {"cell": {"a": 7.488, "b": 12.948, "c": 7.473, "beta": 109.44}, "sites": [["Y", "4i", 0.2235, 0, 0.7641], ["Y", "8j", 0.2281, 0.1523, 0.2299], ["Si", "2a", 0, 0, 0], ["Te", "2d", 0, 0.5, 0.5], ["Te", "4g", 0, 0.3352, 0], ["Te", "4h", 0, 0.1756, 0.5]], "relaxed_in": "r²SCAN+rVV10", "starting_structure": "a calculated one from the Alexandria database"}, "values": {"sites": {"Y1": {"Vzz_1e21_V_per_m2": -3.48, "asymmetry": 0.07}, "Y2": {"Vzz_1e21_V_per_m2": -3.65, "asymmetry": 0.1}, "Si": {"Vzz_1e21_V_per_m2": -0.12, "asymmetry": 0.86, "Vzz_axis": "at 45° to its shortest bond (to Y)"}, "Te1": {"Vzz_1e21_V_per_m2": 7.65, "asymmetry": 0.31}, "Te2": {"Vzz_1e21_V_per_m2": -1.31, "asymmetry": 0.2}, "Te3": {"Vzz_1e21_V_per_m2": -4.44, "asymmetry": 0.32}}}, "ground_state": {"method": "r²SCAN+rVV10", "program": "dft", "energy_above_hull_meV_per_atom": 0, "magnetic_order": "none"}, "notes_on_the_results": {"notes": ["At Si, a coarser mesh of k-points changes the gradient by 13%.", "By Löwdin's projections, Si's p orbital along the axis of Vzz holds 1.13 electrons, and the two across it 1.12 each on average. These counts move charge from anions to cations, so they compare only between sites with like neighbours, and to about 0.03 electron. In our tests an imbalance of under 0.2 electron followed the gradient poorly.", "At Y1, Y2, Te1, Te2 and Te3, a coarser mesh of k-points may change the gradient by up to a quarter, or by 0.04 × 10²¹ V/m² where it is small.", "Where the asymmetry is near 1, Vzz's sign and axis say little."]}, "run_times": {"this_property": ["r²SCAN+rVV10 single point with electric field gradients, 2 runs (12 atoms): 17 s (288 k-points) and 28 s (576 k-points) on 16 vCPUs (AMD EPYC).", "r²SCAN+rVV10 single point (12 atoms, 288 k-points): 22 s on 16 vCPUs (AMD EPYC).", "Together these used 18 vCPU-minutes."]}}